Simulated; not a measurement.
{"material": "amorphous C₈₄H₁₁Si₅ at 2.723 g/cm³", "nominal_atomic_percent": {"C": 84.0, "H": 11.0, "Si": 5.0}, "how_its_cells_were_made": "Learned potentials (NEPs) cooled 6 melts of about 108 atoms (starting temperature 4000 K) at 35 to 560 K/ps, at the stated density. Of several coolings of each, the amorphous one of lowest energy was annealed by the learned potential PET-MAD. The amorphous ones were 6 from NEP89. VASP, in r²SCAN+rVV10 without spin, then relaxed each glass's atoms at 0 K. Springs hindered gas molecules from forming while it was hot. The density is an input. So fast a quench leaves far more dangling bonds than a real film has, and the composition may really crystallise or unmix.", "cells": 6, "density": {"method": "It's an input.", "g_per_cm3": 2.72}, "pressure": {"method": "The static pressure at that density, in r²SCAN+rVV10 by our DFT code.", "known_error": "It was within 1.5 GPa of VASP's in 19 films. It depends on the quench, and isn't a prediction of a deposited film's stress.", "gpa": 6.9}, "thermal_conductivity": {"method": "Calculated by the harmonic theory of Allen and Feldman, in r²SCAN+rVV10 without spin, by our plane-wave PAW DFT code. That relaxed each cell's atoms again at its volume, to 0.003 eV/Å, and found its force constants by perturbation theory, at 500 eV and the k-point (¼, ¼, ¼). They were interpolated to 4×4×4 wavevectors. The long-ranged forces of the Born charges are left out in every cell, where the filled and empty levels at that k-point, which may be a defect's, lie within 0.5 eV, and the levels there are smeared by 0.05 eV. A mode's diffusivity sums its couplings to the others by the heat flux, and we gave that sum's delta function a Gaussian's standard deviation of 2.6 to 2.7 meV, which is four spacings of the lower half of the modes. The modes have Bose–Einstein statistics, and the structure is frozen at every temperature. Anharmonicity, the long free paths of sound waves, any electrons' heat and a film's interfaces are left out.", "known_error": "It failed its check, and can read far too low. For 17 films of silicon nitride, silicon and carbon at room temperature, it gave a median 0.7 of the measured value, and 0.4 to 1.0 for eight in ten. It told them apart no better than one constant does. Hydrogenated silicon came out at a third of the measured value, and a bulk diamond-like carbon at under a tenth. Three carbon films read 0.8 to 1.5 at room temperature, and 0.4 to 0.9 at 100 K.", "numerical_tests": "In tests on ten networks' cells, more k-points moved the value at 300 K by 1% or less, and the Born charges' forces by up to 3%. Twice the atoms raised silicon's by 11%. VASP's force constants, with our own sum, agreed within about 1% in one cell.", "cautions": ["Some of these results are doubtful; see the notes after them."], "at_300_k_w_per_m_k": 1.69, "its_standard_error_over_the_cells": 0.03, "by_cell_at_300_k_w_per_m_k": {"1": 1.69, "2": 1.8, "3": 1.67, "4": 1.68, "5": 1.62, "6": 1.7}, "thermal_diffusivity_at_300_k_mm2_per_s": 0.839, "by_temperature_w_per_m_k": {"100 K": 0.415, "150 K": 0.766, "200 K": 1.11, "250 K": 1.43, "300 K": 1.69, "400 K": 2.09, "500 K": 2.35, "600 K": 2.52}, "notes_on_the_results": {"cautions": ["In every cell, halving or doubling the Gaussian changes the value at 100 K by 23 to 31%."]}}, "minimum_thermal_conductivity": {"method": "Cahill and Pohl's formula, for comparison, with the speeds of sound from Voigt's averages of VASP's r²SCAN+rVV10 elastic constants. For those a learned potential proposed how the ions follow a strain.", "known_error": "For 17 films, the value at 300 K was a median 0.75 of the measured one, and 0.55 to 1.5 for eight in ten. It told them apart no better than one constant does.", "longitudinal_and_transverse_speeds_km_per_s": [13.2, 7.8], "at_300_k_w_per_m_k": 1.9, "at_high_temperature_w_per_m_k": 4.3}, "thermodynamics": {"method": "Our harmonic sums over the same r²SCAN+rVV10 modes of our DFT code, at constant volume.", "known_error": "They weren't checked against measurements. They leave out anharmonicity, expansion, the glass transition and the configurational entropy.", "heat_capacity_j_per_g_k": {"100 K": 0.104, "150 K": 0.242, "200 K": 0.405, "250 K": 0.575, "300 K": 0.741, "400 K": 1.03, "500 K": 1.27, "600 K": 1.44}, "vibrational_entropy_at_300_k_j_per_k_and_mole_of_atoms": 4.96, "zero_point_energy_mev_per_atom": 177.0}, "vibrations": {"method": "Our sums over the same harmonic r²SCAN+rVV10 modes and Allen–Feldman diffusivities of our DFT code, with the cells pooled. A participation ratio is 1 where all atoms share a mode's energy equally.", "known_error": "They weren't checked against measurements. In four cells of various glasses, VASP's wavenumbers agreed within about 5 cm⁻¹ (root mean square). So small a cell describes the lowest band poorly, and overstates a localised mode's participation ratio.", "columns": ["per cent of the modes", "their mean diffusivity in mm²/s", "per cent of the conductivity at 300 K", "their mean participation ratio at Γ"], "by_wavenumber_per_cm": {"0 to 200": [2.2, 2.297, 16.5, 0.19], "200 to 400": [10.5, 1.032, 31.3, 0.33], "400 to 600": [14.8, 0.806, 26.1, 0.45], "600 to 800": [17.1, 0.673, 17.0, 0.46], "800 to 1000": [13.6, 0.52, 6.5, 0.37], "1000 to 1200": [14.2, 0.28, 2.1, 0.3], "1200 to 1400": [14.9, 0.105, 0.5, 0.2], "1400 to 1600": [7.1, 0.04, 0.0, 0.09], "1600 to 1800": [2.0, 0.012, 0.0, 0.04], "2600 to 2800": [0.2, 0.0, 0.0, 0.01], "2800 to 3000": [1.2, 0.0, 0.0, 0.01], "3000 to 3200": [1.9, 0.001, 0.0, 0.01], "3200 to 3400": [0.4, 0.0, 0.0, 0.01]}}, "run_times": ["r²SCAN+rVV10 relaxation, perturbation theory and Allen–Feldman sums in our DFT code, 6 runs (107 to 110 atoms): 290 to 394 s each on 16 vCPUs (AMD EPYC)."]}